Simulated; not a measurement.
{"property": "formation energy and charge levels of a defect in a 2D semiconductor or insulator", "host": "monolayer InSe (GaSe type)", "formula": "InSe", "defect": "Fe on a site of In", "symbol": "Fe_In", "series": ["Atoms on a site of In, in monolayer InSe, with what is put in changing", "Monolayers with Fe on the site of a cation, with the host changing"], "method": "Plane-wave PAW DFT in our DFT code, on a free-standing monolayer that repeats only in its plane, with no symmetry and no vibrations. r²SCAN+rVV10 made 81 rough relaxations in a cell of 36 sites at one k-point, from different sites, remade bonds, random moves and net spins, and from the lowest neutral shapes among 120 relaxations in a learned potential. The search had no starts from the learned potential PET-MAD. In 3,051 other cases its starts gave a neutral form over 0.1 eV (4% of a typical gap) below the other first starts' in 1.0%, and such a form of another defect in 2.4%. That test covered only neutral states. r²SCAN+rVV10 relaxed the lowest few at each charge in the main cell of 144 sites at Γ, and HSE06, which has no dispersion here, relaxed the lowest few of those, and each charge's shape at the next. r²SCAN+rVV10 also tried HSE06's lowest. rev-vdW-DF2 relaxed only r²SCAN+rVV10's lowest, or failing that HSE06's. Each of these three functionals has its own lattice, which is held. Forces were brought under 0.025 eV/Å. The charges from −2 to +2 were tried. The screened hybrid is a single point on HSE06's structure. It is r²SCAN with a share of exact exchange that follows the sheet's calculated screening, from 14% at short range to 100% at long range. Spin–orbit coupling is only in the values that name it, which are single points with any moment along the normal. Each listed charge's lowest state in the main cell was tested by our DFT code's search for lower electronic states. A charged cell is corrected to a lone defect by our own form of the dielectric-slab correction (after Komsa and others, Phys. Rev. X 4, 031044), with r²SCAN+rVV10's static polarisabilities and the far atoms' potentials.", "lab_check_and_known_error": "This kind missed its lab check for levels, sites and ionisation energies, and passed it for the type of doping. The levels were measured by tunnelling in Mo and W dichalcogenides on substrates, while these sheets are free, and are themselves uncertain by 0.1 to 0.35 eV. With spin–orbit shifts added, HSE06's one-electron levels missed 21 measured depths by 0.30 eV on average (14% of the gap, against a mark of 10%), mostly by being shallower, and ordered 87% of clearly different pairs rightly. Its charge transition levels missed 12 by 0.29 eV (15%), the screened hybrid's by 0.27 (14%), and both ordered only 55% rightly. HSE06 had the measured type of doping in 24 of 26 cases, and the site, shape or spin in 10 of 14, some of them measured on thicker crystals, and two hosts' ionisation energies missed by 3% on average. Before doubtful measurements were set aside those were 25 of 29, 10 of 15 and, for three hosts, 6%. No formation energy was checked against a measurement. In r²SCAN+rVV10, and mostly in Mo and W dichalcogenides, a cell about twice as large moved formation energies and levels by 0.02 eV on average (under 1% of the mean energy or gap), though a shallow carrier's can move by 0.2. In that functional VASP repeated 49 formation energies to 0.02 eV on average (0.7% of their mean size), and 99 levels to under 0.01 eV (0.3% of the gap). In 59 cases from across this kind, a search with three times the starts found an HSE06 state that was over 0.1 eV lower (4% of a typical gap) at 10 of 195 charges, by up to 0.85 eV, though at none in a Mo or W dichalcogenide.", "definitions": "A defect counts as named while its guests stay near their sites and no other atom leaves its own by most of a bond. Other defects of the same atoms, such as swaps, weren't searched in full. Charge transition levels are thermodynamic, between the lowest shapes and spins found at each charge, and include the weakly screened energy of charging a sheet in vacuum. Of the band gaps, only the screened hybrid's and G₀W₀'s have that energy too, so a level just beyond another method's edge (a negative depth) can be inside a free sheet's gap. The screened hybrid's depths can be a few tenths of an eV too large, as its gap is mostly wider than G₀W₀'s and lacks spin–orbit coupling. A substrate or a dielectric would narrow the gap, and make donors and acceptors shallower. A carrier spreads over the cell if its mean weight on the outer half of the atoms is over 60% of that on all. A charge that is only such a carrier isn't counted, and a method that doesn't hold a charge has no value for its levels. A defect that is positive at mid-gap acts as a donor, and one that is negative as an acceptor, while a neutral one may still be a deep trap. There two charges are given where a level lies within 0.1 eV, and a neutral defect's spread carrier counts as given up. The screening length is 2π times the in-plane polarisability. One-electron levels are Kohn–Sham eigenvalues above that method's valence band, aligned by the far atoms with no charge correction. They're among the ten bands on either side of the last filled one, less those that spread over the cell. Without spin or spin–orbit coupling each holds two electrons. HSE06's solid reservoirs have r²SCAN+rVV10's cells, which are scaled to its own minimum unless they hold layers, chains or molecules. In a limit that is rich in one of the host's elements, the monolayer sets the other's, and no further compound is considered. A method in which the monolayer is unstable against its elements has no such limits. Heights count from the bent sheet, and nearest atoms are in Å from the defect's middle, with z along the normal. Moments are Hirshfeld's. A small v is a vacancy.", "notes": ["The functionals differ over magnetic metals, and HSE06 suits them least, so formation energies from metallic Fe are less sure, though the levels don't rest on that. In HSE06, r²SCAN+rVV10 and rev-vdW-DF2 that metal has 2.9, 2.6 and 2.1 μB, and a cohesion of 3.3, 4.9 and 5.0 eV an atom.", "Fe_In(+1) is counted, in r²SCAN+rVV10 and the runs that start from it, with another shape. There: One Fe lies 0.33 Å outwards from a site of In, with 3 Se at 2.33 Å and 1 In at 2.79 Å.", "At the charge +2, HSE06 didn't hold a further hole at the defect.", "At the charge -2, HSE06 didn't hold a further electron at the defect."], "host_values": {"lattice_constants_Å": {"HSE06": [4.039], "r²SCAN+rVV10": [4.007], "rev-vdW-DF2": [4.049]}, "bonds_in_HSE06_Å": {"In–Se": [2.65], "In–In": [2.8]}, "band_gap_eV": {"HSE06": 2.27, "screened hybrid": 3.18, "r²SCAN+rVV10": 2.07, "rev-vdW-DF2": 1.46, "r²SCAN+rVV10 with spin–orbit coupling": 2.05, "G₀W₀ from r²SCAN, on HSE06's structure": 3.02}, "valence_band_from_the_vacuum_eV": {"HSE06": -6.43, "screened hybrid": -6.95, "r²SCAN+rVV10": -6.27, "rev-vdW-DF2": -6.16, "r²SCAN+rVV10 with spin–orbit coupling": -6.24}, "static_screening_length_in_r²SCAN+rVV10_Å": 40.1, "carriers_trapped_by_the_perfect_sheet": {"about": "In the same cells and methods, the sheet with no defect was searched for a pair of holes or of electrons that traps itself, from joined atoms and broken bonds, and in HSE06 for a single carrier, from a few distortions. A positive depth means that they are lower trapped than in the band, and a negative one that the state is metastable. No barrier to trapping was calculated, and none of this was checked against a measurement.", "states": [{"carriers": "a hole", "structure_in_HSE06": "No bond is made or broken. The largest moment is 0.09 μB, on Se.", "transition": "(+1/0)", "above_the_valence_band_eV": {"HSE06": -0.24, "screened hybrid": 0.2}}, {"carriers": "two holes", "structure_in_HSE06": "One In lies 1.09 Å outwards from a site of In, with 3 Se at 2.52 Å. One In lies 1.09 Å outwards from a site of In, with 3 Se at 2.52 Å. Those two sites are 2.80 Å apart, one above the other.", "transition": "(+2/0)", "above_the_valence_band_eV": {"HSE06": -0.41, "screened hybrid": -0.05, "r²SCAN+rVV10": -0.74}}]}, "formation_energy_eV_per_formula_unit": {"HSE06": -1.29, "r²SCAN+rVV10": -1.2, "rev-vdW-DF2": -0.89}}, "formation_energy_when_neutral_eV": {"from bcc Fe and solid In (I4/mmm)": {"HSE06": 1.09, "r²SCAN+rVV10": 1.68, "rev-vdW-DF2": 1.84}, "on the two limits": "They are lower bounds, since a guest's own compounds with the host's elements may form first, which can raise them by several eV.", "In-rich, with Fe from bcc Fe": {"HSE06": 1.09, "r²SCAN+rVV10": 1.68, "rev-vdW-DF2": 1.84}, "Se-rich, with Fe from bcc Fe": {"HSE06": -0.21, "r²SCAN+rVV10": 0.48, "rev-vdW-DF2": 0.95}}, "charge_with_the_Fermi_level_at_mid_gap": {"HSE06": "0", "screened hybrid": "0", "r²SCAN+rVV10": "0", "rev-vdW-DF2": "0"}, "charges_stable_within_the_gap": {"HSE06": [1, 0, -1], "screened hybrid": [1, 0, -1]}, "charge_transition_levels": [{"transition": "(+1/0)", "caution": "Some of these results are doubtful; see the notes after them.", "from_the_vacuum_eV": {"HSE06": -5.88, "screened hybrid": -6.17, "r²SCAN+rVV10": -5.96, "rev-vdW-DF2": -5.81, "r²SCAN+rVV10 with spin–orbit coupling": -5.95}, "above_the_valence_band_eV": {"HSE06": 0.55, "screened hybrid": 0.78, "r²SCAN+rVV10": 0.31, "rev-vdW-DF2": 0.35, "r²SCAN+rVV10 with spin–orbit coupling": 0.29}, "below_the_conduction_band_eV": {"HSE06": 1.71, "screened hybrid": 2.4, "r²SCAN+rVV10": 1.76, "rev-vdW-DF2": 1.12, "r²SCAN+rVV10 with spin–orbit coupling": 1.76}, "notes_on_the_results": {"caution": ["At the charge +1, r²SCAN+rVV10 has another shape or spin than HSE06, and rev-vdW-DF2 starts from that."]}}, {"transition": "(0/-1)", "from_the_vacuum_eV": {"HSE06": -5.1, "screened hybrid": -5.02, "r²SCAN+rVV10": -4.79, "rev-vdW-DF2": -4.84, "r²SCAN+rVV10 with spin–orbit coupling": -4.79}, "above_the_valence_band_eV": {"HSE06": 1.34, "screened hybrid": 1.92, "r²SCAN+rVV10": 1.48, "rev-vdW-DF2": 1.32, "r²SCAN+rVV10 with spin–orbit coupling": 1.45}, "below_the_conduction_band_eV": {"HSE06": 0.93, "screened hybrid": 1.25, "r²SCAN+rVV10": 0.59, "rev-vdW-DF2": 0.14, "r²SCAN+rVV10 with spin–orbit coupling": 0.59}}], "agreement_of_the_methods": "HSE06, r²SCAN+rVV10 and rev-vdW-DF2 agree on the sign of the formation energy from the elements, and span 0.75 eV, or 41% of the largest. HSE06, screened hybrid, r²SCAN+rVV10 and rev-vdW-DF2 agree on its charge at mid-gap. From the vacuum, the 4 functionals' (+1/0) levels span 0.36 eV, or 16% of HSE06's gap. From the vacuum, the 4 functionals' (0/-1) levels span 0.31 eV, or 14% of HSE06's gap.", "states": [{"charge": 1, "method": "HSE06", "net_spin_μB": 4, "structure": "One Fe lies 1.02 Å outwards from a site of In, with 3 Se at 2.42 Å. From it, that site's other neighbours are 1 In at 4.74 Å.", "largest_moments_μB": ["Fe 3.62", "Se 0.08", "Se 0.08", "Se 0.08"], "Bader_charges_e": ["Fe +0.97"], "one_electron_levels_in_the_gap_eV": {"HSE06": ["2.13: up, empty, 57% on Se, 43% on In", "2.14: down, empty, 57% on Se, 43% on In"], "r²SCAN+rVV10 with spin–orbit coupling": ["0.78: empty", "1.12 (×2): empty", "1.24 (×2): empty", "1.33: empty"]}, "charge_correction_eV": 0.69, "nearest_atoms": ["Fe 0.00 0.00 2.36", "Se 0.00 2.40 2.67", "Se 2.08 -1.20 2.67", "Se -2.08 -1.20 2.67", "In 0.00 0.00 -2.38", "In -2.06 3.50 1.44", "In 2.06 3.50 1.44", "In -4.06 0.03 1.44", "In 2.00 -3.53 1.44", "In 4.06 0.03 1.44", "In -2.01 -3.53 1.44"]}, {"charge": 0, "method": "HSE06", "net_spin_μB": 5, "structure": "One Fe lies 0.29 Å outwards from a site of In, with 3 Se at 2.43 Å and 1 In at 2.83 Å.", "largest_moments_μB": ["Fe 3.86", "In 0.22", "Se 0.16", "Se 0.16", "Se 0.16", "Se 0.08", "Se 0.08"], "Bader_charges_e": ["Fe +0.92"], "one_electron_levels_in_the_gap_eV": {"HSE06": ["0.37: up, filled, 59% on Se, 30% on In, 11% on Fe", "0.01 (×2): down, filled, 66% on Se, 34% on In", "1.67: down, empty, 42% on Se, 30% on Fe, 28% on In"], "r²SCAN+rVV10 with spin–orbit coupling": ["0.00 (×2): filled", "0.46: filled", "1.33: empty", "1.38: empty", "1.51 (×2): empty", "1.56: empty"]}, "nearest_atoms": ["Fe 0.00 0.00 1.70", "Se 1.98 -1.14 2.54", "Se -1.98 -1.14 2.54", "Se 0.00 2.28 2.54", "In 0.00 0.00 -1.13", "In -2.05 3.50 1.38", "In 2.05 3.50 1.38", "In 2.00 -3.53 1.38", "In 4.06 0.03 1.38", "In -4.06 0.03 1.38", "In -2.00 -3.53 1.38"], "next_states_found": [{"higher_by_eV": {"HSE06": 0.06}, "net_spin_μB": 3, "structure": "One Fe lies 0.31 Å outwards from a site of In, with 3 Se at 2.42 and 2.46 (×2) Å and 1 In at 2.90 Å."}]}, {"charge": -1, "method": "HSE06", "net_spin_μB": 4, "structure": "One Fe lies 0.27 Å outwards from a site of In, with 3 Se at 2.49 and 2.52 (×2) Å and 1 In at 2.76 Å.", "largest_moments_μB": ["Fe 3.65", "Se 0.07", "Se 0.06", "Se 0.06"], "Bader_charges_e": ["Fe +0.87"], "one_electron_levels_in_the_gap_eV": {"HSE06": ["0.10 (×2): up, filled, 65% on Se, 34% on In", "0.64: up, filled, 56% on Se, 31% on In, 12% on Fe", "0.03: down, filled, 62% on Se, 33% on In, 5% on Fe", "0.10: down, filled, 65% on Se, 35% on In", "0.14: down, filled, 60% on Se, 31% on In, 9% on Fe", "0.22: down, filled, 55% on Se, 30% on In, 16% on Fe"], "r²SCAN+rVV10 with spin–orbit coupling": ["0.05: filled", "0.11 (×4): filled", "0.20: filled", "0.77: filled", "1.09: filled"]}, "charge_correction_eV": 0.68, "nearest_atoms": ["Fe 0.00 0.00 1.71", "In -0.02 0.01 -1.05", "Se 1.99 -1.15 2.67", "Se -2.04 -1.12 2.69", "Se -0.05 2.32 2.69", "In -2.03 -3.41 1.41", "In 1.93 3.46 1.41", "In 3.97 0.01 1.40", "In 1.98 -3.44 1.40", "In -2.02 3.47 1.41", "In -4.02 0.01 1.41"]}], "run_times": ["r²SCAN+rVV10 single point in our DFT code (36 atoms): 12 s on 4 vCPUs (AMD EPYC).", "r²SCAN+rVV10 rough relaxations of the search, up to eight in turn, in our DFT code, 18 runs (36 atoms): 62 to 2,278 s each on 4 vCPUs (AMD EPYC 9755).", "relaxations with a learned potential, and not DFT (36 atoms): 5 s on one shared H100.", "r²SCAN+rVV10 single point in our DFT code, 3 runs (144 atoms): 93 to 453 s each on 16 vCPUs (AMD EPYC, AMD EPYC 9755).", "r²SCAN+rVV10 relaxation in our DFT code, in which at least one calculation stopped for want of memory, 9 runs (144 atoms): 213 to 695 s each on 16 vCPUs (AMD EPYC 9755, Intel Xeon 6975P-C).", "r²SCAN+rVV10 relaxation in our DFT code, 9 runs (144 atoms): 19 to 34 s each on one H100.", "HSE06 single point in our DFT code (144 atoms): 15 s on one H200.", "HSE06 relaxation in our DFT code, 10 runs (144 atoms): 33 to 77 s each on one H100.", "HSE06 search for a lower electronic state in our DFT code, 3 runs (144 atoms): 81 to 172 s each on one H100.", "r²SCAN+rVV10 search for a lower electronic state in our DFT code, in which at least one calculation stopped for want of memory, 3 runs (144 atoms): 209 to 307 s each on 16 vCPUs (AMD EPYC 9755, Intel Xeon 6975P-C).", "r²SCAN+rVV10 search for a lower electronic state in our DFT code, 3 runs (144 atoms): 29 to 65 s each on one H100.", "screened hybrid single point in our DFT code (144 atoms): 60 s on one H200.", "screened hybrid single point with a search for a lower electronic state in our DFT code, 3 runs (144 atoms): 299 to 559 s each on one H100.", "rev-vdW-DF2 single point in our DFT code (144 atoms): 48 s on 16 vCPUs (AMD EPYC).", "rev-vdW-DF2 relaxation with a search for a lower electronic state in our DFT code, 3 runs (144 atoms): 454 to 1,576 s each on 16 vCPUs (AMD EPYC 9755, Intel Xeon 6975P-C).", "r²SCAN+rVV10 spin–orbit single point in our DFT code (144 atoms): 19 s on one H200.", "r²SCAN+rVV10 spin–orbit single point with a search for a lower electronic state in our DFT code, 3 runs (144 atoms): 94 to 194 s each on one H100.", "r²SCAN+rVV10 single point in our DFT code, in which at least one calculation stopped for want of memory, 2 runs (144 atoms): 251 to 370 s each on 16 vCPUs (AMD EPYC 9755).", "r²SCAN+rVV10 single point in our DFT code, 2 runs (144 atoms): 14 to 26 s each on one H100."]}